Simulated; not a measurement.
{"formula": "Cu2CdGeTeSe3", "space_group": "Cm", "property": "doping limits", "method": {"name": "r²SCAN+rVV10 supercells of the charged native defects, at one k-point, corrected for their size, and set against HSE06's band edges", "program": "VASP 6.6.1, with our DFT code for the band edges and the permittivity, and pydefect 0.10.1 for the correction", "known_error": "Where two crystals' limits differed by 0.75 eV or more, the one with the lower value had reached the higher measured carrier density in 26 of 26 p-type pairs, mostly against three oxides, and 36 of 47 n-type ones, and in wide gaps the limits can be too hopeful by 0.7 eV or more."}, "notes": ["A limit is the Fermi level at which the first of these native defects costs nothing, and says nothing of whether a dopant dissolves or is shallow.", "The remaining notes are on the crystal's structure and ground state.", "The ground state's two gaps alone don't show whether spin–orbit coupling has inverted the bands.", "r²SCAN+rVV10 puts Cu's and Ag's filled d levels too high, so such a compound's gap is typically 0.6 to 1.1 eV too narrow, and can close."], "caution": "Some of these results are doubtful; see the notes after them.", "structure": {"cell": {"a": 8.29, "b": 8.259, "c": 6.937, "beta": 125.91}, "sites": [["Cu", "4b", 0, 0.2365, 0], ["Cd", "2a", 0.4921, 0, 0.4749], ["Ge", "2a", 0.978, 0, 0.4824], ["Te", "2a", 0.3632, 0, 0.7678], ["Se", "2a", 0.8868, 0, 0.7536], ["Se", "4b", 0.3545, 0.2704, 0.2157]], "relaxed_in": "r²SCAN+rVV10", "starting_structure": "a calculated one from the Open Quantum Materials Database"}, "values": {"host_band_gap_eV": 0.8, "p_type_limit_above_valence_band_eV": -0.01, "n_type_limit_below_conduction_band_eV": 0.22, "growth_for_these_limits": "the best for each doping"}, "ground_state": {"method": "r²SCAN+rVV10", "program": "our DFT code", "energy_above_hull_meV_per_atom": 17, "magnetic_order": "none"}, "notes_on_the_results": {"notes": ["The limits are from vacancies of Cu, Cd, Ge, Te and Se; interstitial Cu, Cd, Ge, Te and Se; the antisites Se on Cu, Se on Cd, Se on Ge, Te on Cu, Te on Cd, Te on Ge, Cu on Se, Cu on Te, Cd on Se, Cd on Te, Cd on Cu, Ge on Cu, Ge on Cd, Cu on Cd, Cu on Ge, Cd on Ge, Ge on Se and Ge on Te. Net charges are in brackets, with any spin. With its electrons paired, each is taken at its usual charges, or, if it has none, at growing charges of both signs, up to one that is too great for it, and beyond 4 only as far as its ions' full charges lead. Unpaired electrons are tried where one of those states has a level for them. A listed state needn't be the defect's stable one anywhere in the gap, and at a high charge may include carriers that the host traps beside it. The supercell has 48 atoms, and its images lie 10.8 Å apart. There, at one mean-value k-point, away from Γ, VASP relaxed 124 defect structures with PBEsol, and then, with r²SCAN+rVV10, each defect's best at each charge that it held. A relaxation stops, often at its first step in the second functional, once it is predicted to gain under 4 meV more in the first or 8 meV in the second, and that gain is counted. One that runs out of steps may have up to 50 meV left. The size correction (after Kumagai and Oba) uses a static permittivity of 12.7 to 13.5 by axis, from our DFT code's perturbation theory with r²SCAN. That functional gives this crystal a direct gap of only 0.16 eV, so the permittivity is a rough one, from a coarse k-mesh that avoids the points of high symmetry.", "Aligned by the mean electrostatic potential, HSE06's valence-band top lies 0.48 eV below r²SCAN+rVV10's, and its conduction-band bottom 0.17 eV above r²SCAN+rVV10's, whose gap is 0.15 eV with the supercell's settings. These values leave out spin–orbit coupling, which narrows the ground state's gap by 0.07 eV. The chemical potentials are bounded by the crystal's competing phases, calculated in our DFT code with r²SCAN+rVV10 at 0 K. Any lower form of its own formula is ignored. These energies put the crystal 17 meV per atom above its competing phases of other formulas, which is within the functional's error, so it is taken as level with them, which narrows the chemical potentials' range or fixes them.", "p-type limit: −0.01 eV, counted from the valence-band top into the gap, and so inside the band. Only with the Fermi level there would Cd on Cu (+) cost nothing. By HSE06's edges that is too near the edge to tell whether p-type doping is hindered. This is with chemical potentials, counted from the elements at 0 K, of −0.27 eV for Cu, −1.09 eV for Cd, −0.14 eV for Ge, 0.00 eV for Te and −0.37 eV for Se, in equilibrium with elemental Te, solid CdSe from the Materials Project, solid GeTe from Alexandria, solid Cu₅Ge₂Se₇ (structure by analogy) and solid Cu₃GeTe₄ (structure by analogy). The limit depends on how stable solid GeTe, solid Cu₅Ge₂Se₇ and solid Cu₃GeTe₄ really are, for which only a predicted structure was used.", "In that growth, with the Fermi level at the valence-band top, the formation energies, in the order in which the donors would pin it, are 0.01 eV for Cd on Cu (+), 0.98 eV for Ge on Cu (3+), 1.21 eV for Te on Cd (2+), 0.81 eV for Ge on Cu (+), 0.82 eV for interstitial Cu (+), 1.72 eV for interstitial Cd (2+), 1.96 eV for interstitial Ge (2+), 1.44 eV for Te on Cu (+), 2.99 eV for Cd on Se (2+), 1.71 eV for Se on Cu (+), 2.13 eV for Cu on Se (+), 2.38 eV for interstitial Cd (+, spin 1/2), 2.48 eV for interstitial Ge (+, spin 1/2), 2.82 eV for Cd on Te (+, spin 1/2), 2.83 eV for Cd on Se (+, spin 1/2) and 3.23 eV for Cu on Te (+). Where a defect costs more at a greater charge, by these energies it never takes that charge with the Fermi level in the gap. Cd on Cu (+) has 3 Se at 2.62 to 2.65 Å and 1 Te at 2.77 Å, where Cu had 3 Se at 2.40 Å and 1 Te at 2.54 Å.", "n-type limit: 0.22 eV, counted from the conduction-band bottom into the gap. With the Fermi level there, the Cu vacancy (−) costs nothing. By HSE06's edges that is too near the edge to tell whether n-type doping is hindered. This is with chemical potentials, counted from the elements at 0 K, of −0.13 eV for Cu, −0.95 eV for Cd, 0.00 eV for Ge, −0.14 eV for Te and −0.51 eV for Se, in equilibrium with elemental Ge, solid CdSe from the Materials Project, solid GeTe from Alexandria, solid Cu₅Ge₂Se₇ (structure by analogy) and solid Cu₃GeTe₄ (structure by analogy). The limit depends on how stable solid GeTe and solid Cu₃GeTe₄ really are, for which only a predicted structure was used.", "In that growth, with the Fermi level at the conduction-band bottom, the formation energies, in the order in which the acceptors would pin it, are −0.22 eV for the Cu vacancy (−), −0.21 eV for Cu on Cd (−), 0.14 eV for the Cd vacancy (2−), 0.83 eV for Cd on Ge (2−), 0.89 eV for Cu on Ge (2−, spin 1/2), 1.49 eV for Cu on Ge (3−), 3.12 eV for the Ge vacancy (4−), 2.36 eV for the Ge vacancy (3−, spin 1/2), 1.66 eV for Ge on Se (2−), 1.79 eV for Ge on Te (2−), 3.73 eV for Cu on Te (4−, spin 1/2), 3.01 eV for Cu on Te (3−), 3.04 eV for Cu on Se (3−), 2.04 eV for the Se vacancy (2−), 4.43 eV for Cd on Te (4−), 4.64 eV for Cd on Se (4−), 1.21 eV for Cd on Ge (−, spin 1/2), 2.62 eV for Cu on Se (2−, spin 1/2), 2.69 eV for Cd on Te (2−), 1.39 eV for Ge on Te (−, spin 1/2), 4.30 eV for interstitial Se (3−, spin 1/2), 3.00 eV for Cu on Te (2−, spin 1/2), 3.20 eV for Cd on Se (2−), 3.58 eV for interstitial Se (2−), 3.71 eV for interstitial Te (2−), 2.21 eV for Cu on Se (−), 2.37 eV for the Se vacancy (−, spin 1/2), 3.04 eV for interstitial Se (−, spin 1/2), 3.22 eV for interstitial Te (−, spin 1/2), 3.26 eV for Cu on Te (−) and 3.47 eV for Cd on Se (−, spin 1/2). Where a defect costs more at a greater charge, by these energies it never takes that charge with the Fermi level in the gap. Around the Cu vacancy (−), its 3 nearest Se (at first 2.40 Å away) move about 0.1 Å inwards, and its nearest Te (at first 2.54 Å away) moves about 0.25 Å inwards.", "The Se vacancy (2+), the Se vacancy (+), the Te vacancy (2+), the Te vacancy (+), interstitial Ge (4+), interstitial Ge (3+), Se on Cu (3+), Se on Cu (2+), Se on Cd (4+), Se on Cd (2+), Se on Cd (3+), Se on Cd (+), Se on Ge (2+), Se on Ge (+), Te on Cu (3+), Te on Cu (2+), Te on Cd (4+), Te on Cd (+), Te on Cd (3+), Te on Ge (2+), Te on Ge (+), Cu on Se (3+), Cu on Se (2+), Cu on Te (3+), Cu on Te (2+), Cd on Se (4+), Cd on Se (3+), Cd on Te (2+), Ge on Cu (2+), Ge on Cd (2+) and Ge on Cd (+) are left out, since each doesn't hold that charge here, and takes electrons from the valence band or from distant atoms. The Te vacancy (2−), the Te vacancy (−) and Cd on Te (3−) are left out, since each doesn't hold that charge here, and gives electrons to the conduction band or to distant atoms. Whether a defect holds a charge was tested only in PBEsol or r²SCAN, so a state that is left out might be held with the Fermi level between r²SCAN's band edge and HSE06's. The p-type limit lies beyond r²SCAN's own band edge, so such a state could pin the Fermi level sooner. A hole or an electron in a wide orbital that is made of a band's own states is taken to move with that band's edge from r²SCAN to HSE06. The formation energies above include that change, which is 0.96 eV for Cu on Te (+), 0.96 eV for Cd on Se (2+), 0.48 eV for Cd on Se (+, spin 1/2), 0.48 eV for Cd on Te (+, spin 1/2), 0.48 eV for the Se vacancy (−, spin 1/2), 0.96 eV for Cu on Te (−), 0.48 eV for Cu on Te (2−, spin 1/2), 0.48 eV for Cd on Se (−, spin 1/2) and 0.48 eV for Cd on Ge (−, spin 1/2)."]}, "run_times": {"this_property": ["Our DFT code, r²SCAN single point, 2 runs (8 atoms): 12 s (60 k-points) and 26 s (200 k-points) on 4 vCPUs (AMD EPYC).", "Our DFT code, r²SCAN single point with band energies (8 atoms, 128 k-points, bands at 172 k-points): 19 s on 16 vCPUs (AMD EPYC).", "Our DFT code, r²SCAN single point with band energies (8 atoms, 128 k-points, bands at 15 k-points): 20 s on 4 vCPUs (AMD EPYC).", "Our DFT code, HSE06 single point with band energies, 2 runs (8 atoms, 75 k-points): 2.6 min (bands at 5 k-points) and 2.8 min (bands at 3 k-points) on 16 vCPUs (AMD EPYC).", "Our DFT code, HSE06 single point (8 atoms, 75 k-points): 73 s on 16 vCPUs (AMD EPYC).", "Our DFT code, r²SCAN single point with band energies (8 atoms, 100 k-points, bands at 4 k-points): 16 s on 4 vCPUs (AMD EPYC).", "Our DFT code, r²SCAN DFPT permittivity and Born charges with their ground state (8 atoms, 45 k-points): 3.2 min on 16 vCPUs (AMD EPYC).", "Our DFT code, r²SCAN DFPT Γ-point phonons with their ground state (8 atoms, 45 k-points): 16 min on 16 vCPUs (AMD EPYC).", "pydefect, finite-size charge corrections, 173 runs: 2 to 3 s each on 4 vCPUs, summing to 6.2 min.", "Its runs, timed or not, include those on the perfect crystal, and any on an element, but not those behind its hull of competing phases."]}}